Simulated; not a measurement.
{"step": "CHNHCHC* → CCHNHC* + H*", "face": "Ni(111)", "about": "Part of a network of reactions for the thermal atomic layer deposition of Ni on itself. The slab was cut from the crystal at rev-vdW-DF2's lattice (a = 3.497 Å), and is 6.1 Å thick, with its lowest 50% of atoms held. It's a magnet in rev-vdW-DF2, with up to 0.7 μB on an atom, and the learned potentials that proposed its structures take no spin. In rev-vdW-DF2's tests of this slab with Cl, CO and an adatom, a finer k-mesh than the energies' moved an energy of adsorption by up to 0.01 eV (0.8%), a wider cell (where the site was the same) by 0.007 eV (0.4%), and more held layers by 0.01 eV (0.6%), where the percentages are of those energies' mean size. r²SCAN+rVV10 makes the clean slab a stronger magnet than rev-vdW-DF2 does (0.81 μB an atom against 0.65), and can stand apart on it: counted from CH₄ and H₂, it puts a C atom 0.48 eV higher, against at most 0.13 on the pure metals without spin.", "method": "Plane-wave PAW DFT in our DFT code. rev-vdW-DF2 made the structures and vibrations, from starts that learned potentials proposed, and r²SCAN+rVV10, optB88-vdW and RPBE are single points on those structures. optB88-vdW is close kin to rev-vdW-DF2, so their agreement shows little, and RPBE has no dispersion, so it binds large fragments too weakly. A star marks what is adsorbed. Each fragment is alone in its cell on a clean face, where a film that grows is crowded and rough. Energies are electronic, with no zero-point energy unless they say so. The slab is Ni64, with its lowest 32 atoms held, in a cell of 0.85 nm² by 22.5 Å, with a dipole correction. Its k-mesh is 2×2 shifted for structures and 3×3 shifted for energies, which are extrapolated from a Gaussian smearing of 0.2 eV. Each energy had a search for lower electronic states. rev-vdW-DF2's also tested for a magnet, and the other methods have spin only where it found one. Wavenumbers are with the slab held still, so by the reduced mass the stretch of a bond to one of its atoms is too low, by up to about half where that atom is much the lighter. Reactants and products are each at their lowest found, and apart, from runs that aren't among those timed here. Atoms count as bonded within 1.22 times the sum of their covalent radii plus 0.1 Å, and hollows of different stacking aren't told apart.", "search": "The learned potential PET-MAD began 18 scans and 40 guesses with the bonds half made, and refined the lowest, which it also tried at 24 other places. Another learned potential climbed from 32 copies of the lowest tops. DFT tried 2 of the lowest paths, and a lower one may exist. Moves between sites and conformers are taken to be faster than the step. One calculator jumped between all these structures, which is the likely cause of any warning on its trajectory's energy.", "known_errors": ["Against 15 barriers of small molecules on Ru, Rh, Ir and NiAl, derived from measurements (three are those of functionals that match molecular beams, one of them RPBE), the mean absolute error was 0.41 eV (46% of the mean size) in rev-vdW-DF2, 0.50 (55%) in r²SCAN+rVV10, 0.35 (39%) in optB88-vdW and 0.16 (18%) in RPBE. On average rev-vdW-DF2 put the 7 from the gas 0.56 eV (77%) too low, the 5 splittings on the surface 0.29 eV (31%) too low and the 3 recombinations 0.28 eV (22%) too high. In rev-vdW-DF2, 29 differences between them of over 0.2 eV (0.87 on average) were 58% off, and 86% had the right sign. So rev-vdW-DF2 missed our pass mark (0.2 eV and 25%, with differences under 50% off and 85% right in sign). RPBE met it. Trends between faces are barely tested. No measured case had a halogen, a precursor or a large ligand, or was on Mo or a silicide.", "A random 162 steps were searched again on PET-MAD alone, about three times as hard and from another seed. In rev-vdW-DF2 its top was over 0.1 eV lower (about 14% of a typical barrier) in 24, and that much higher in 11. Only 10 of the lower ones were converged saddles that lead to the products, and those were at most 0.5 eV lower.", "As a test of the program alone, VASP made r²SCAN+rVV10 single points on the same structures for 1099 steps of smaller fragments without spin. Its barriers differed from our DFT code's by a mean 0.004 eV (0.6% of their mean size), and by at most 0.03."], "outcome": "The top is a saddle that was converged on DFT's forces, with a negative curvature along its mode. DFT relaxations from its two sides gave the structures before and after it. Those could stop at 0.05 eV/Å, so either may be a shelf and no true minimum.", "top_above_the_reactants_eV": {"rev-vdW-DF2": 0.45, "r²SCAN+rVV10": 0.46, "optB88-vdW": 0.55, "RPBE": 0.48, "range": "0.10 eV, 21% of their mean size (0.10 eV without RPBE)"}, "reaction_energy_eV": {"rev-vdW-DF2": -0.32, "r²SCAN+rVV10": -0.31, "optB88-vdW": -0.26, "RPBE": -0.28, "range": "0.06 eV, 21% of their mean size (0.06 eV without RPBE)", "signs": "agree"}, "rates": {"about": "By transition-state theory, at kT/h over the highest in free energy of the top and the two sides, with no tunnelling, diffusion or count of equivalent paths. Where two fragments meet, a constant is per site, and is to be multiplied by both coverages. The adsorbate's atoms vibrate harmonically on a rigid slab, with imaginary modes and those under 50 cm⁻¹ raised to that, which understates the entropy of what is loosely bound.", "°C": [200, 300, 400], "forward": {"rev-vdW-DF2_zero_point_change_to_the_top_eV": -0.19, "rev-vdW-DF2_prefactor_over_the_top_at_300_°C_per_s": "8.5e+12", "log10_rate_constant_per_s": {"rev-vdW-DF2": [10.0, 10.6, 11.0], "r²SCAN+rVV10": [9.9, 10.5, 10.9], "optB88-vdW": [8.9, 9.7, 10.2], "RPBE": [9.7, 10.3, 10.8], "range": [1.1, 0.9, 0.8], "range_without_RPBE": [1.1, 0.9, 0.8]}}, "backward": {"rev-vdW-DF2_zero_point_change_to_the_top_eV": -0.07, "rev-vdW-DF2_prefactor_over_the_top_at_300_°C_per_s": "1.4e+13", "log10_rate_constant_per_s": {"rev-vdW-DF2": [5.6, 7.0, 7.9], "r²SCAN+rVV10": [5.6, 7.0, 7.9], "optB88-vdW": [5.2, 6.7, 7.7], "RPBE": [5.7, 7.1, 8.0], "range": [0.5, 0.4, 0.3], "range_without_RPBE": [0.4, 0.3, 0.2]}}}, "in_rev-vdW-DF2": {"apart": {"CHNHCHC*": "C to 3 Ni; C to 1 Ni; C to 2 Ni", "CCHNHC*": "C to 3 Ni (×2)", "H*": "H to 3 Ni"}, "along_the_path": {"before": {"eV_against_the_top_on_the_structures_mesh": -0.36, "parting_C6–H7_Å": 1.11, "bonded": "C to 3 Ni (×2)"}, "top": {"eV_against_the_top_on_the_structures_mesh": 0.0, "parting_C6–H7_Å": 1.5, "bonded": "C to 3 Ni (×2); H to 2 Ni"}, "after": {"eV_against_the_top_on_the_structures_mesh": -0.22, "parting_C6–H7_Å": 2.11, "bonded": "C to 3 Ni (×2); H to 3 Ni"}}, "at_the_top": {"bonds_to_the_slab_Å": {"C1–Ni(s)": [1.89, 1.89, 1.89], "C6–Ni(s)": [1.85, 1.91, 1.91], "H7–Ni(s)": [1.76, 1.76]}, "own_bonds_Å": {"C1–C2": 1.39, "C2–H3": 1.09, "C2–N4": 1.37, "N4–H5": 1.02, "N4–C6": 1.38}, "bader_charge_e": -0.7, "bader_charges_e": {"C1": -0.44, "C2": 0.41, "H3": 0.07, "N4": -1.13, "H5": 0.41, "C6": 0.01, "H7": -0.04}, "work_function_eV": {"clean": 5.33, "with_it": 4.13}, "d_band_centre_of_the_bonded_atoms_when_clean_eV": -1.46, "moment_of_the_cell_μB": {"clean": 41.45, "with_it": 39.06}, "largest_move_of_a_slab_atom_Å": 0.13, "wavenumbers_cm-1": "892i 137 249 250 398 407 444 466 492 513 557 717 801 1076 1123 1184 1192 1334 1428 3082 3420", "structure_Å": "C1 0.00 0.00 1.27; C2 0.54 0.31 2.52; H3 0.10 0.06 3.49; N4 1.73 0.99 2.50; H5 2.21 1.26 3.36; C6 2.23 1.28 1.24; H7 3.53 2.03 1.20; Ni(s) -0.11 -1.50 0.13; Ni(s) -1.35 0.65 0.13; Ni(s) 1.13 0.65 -0.10; Ni(s) 3.64 0.64 0.13; Ni(s) 2.37 2.82 0.13"}}, "run_times": ["a search for a fragment's poses with the learned potential PET-MAD (71 atoms): 419 s on 16 vCPUs (Intel Xeon).", "a search for a step's saddles with the learned potential PET-MAD (71 atoms): 945 s on 16 vCPUs (Intel Xeon).", "rev-vdW-DF2 search for a saddle and its ends in our DFT code, with the learned potential PET-MAD choosing the steps (71 atoms): 725 s on 16 vCPUs (Intel Xeon).", "rev-vdW-DF2 relaxation of a slab in our DFT code (64 atoms): 78 s on 16 vCPUs (AMD EPYC).", "rev-vdW-DF2 single point on a slab in our DFT code, with a search for lower electronic states, 3 runs (64 to 71 atoms): 145 to 294 s each on 16 vCPUs (AMD EPYC, Intel Xeon).", "r²SCAN+rVV10 single point on a slab in our DFT code, with a search for lower electronic states, 2 runs (64 to 71 atoms): 550 to 1,354 s each on 16 vCPUs (Intel Xeon).", "optB88-vdW single point on a slab in our DFT code, with a search for lower electronic states, 2 runs (64 to 71 atoms): 158 to 223 s each on 16 vCPUs (AMD EPYC, Intel Xeon).", "RPBE single point on a slab in our DFT code, with a search for lower electronic states, 2 runs (64 to 71 atoms): 200 to 316 s each on 16 vCPUs (Intel Xeon).", "searches for saddles and their ends with a learned potential, and not DFT (71 atoms): 15 s on one shared H100.", "rev-vdW-DF2 force constants of an adsorbate by finite differences in our DFT code, 2 runs (71 atoms): 660 to 1,013 s each on 16 vCPUs (Intel Xeon)."]}